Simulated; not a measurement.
{"formula": "Ba2Ir3InSn4", "space_group": "P-4m2", "property": "band gap", "method": {"name": "HSE06, without phonons or spin–orbit coupling", "program": "dft", "known_error": "In our tests HSE06 closed several narrow gaps, of up to 0.3 eV, and an optical one of 0.75 eV. A zero can also be false where the real crystal has a lower symmetry."}, "structure": {"cell": {"a": 4.689, "c": 11.197}, "sites": [["Ba", "2g", 0, 0.5, 0.2546], ["Ir", "1a", 0, 0, 0], ["Ir", "2g", 0, 0.5, 0.6188], ["In", "1b", 0.5, 0.5, 0], ["Sn", "1c", 0.5, 0.5, 0.5], ["Sn", "1d", 0, 0, 0.5], ["Sn", "2g", 0, 0.5, 0.8569]], "relaxed_in": "r²SCAN", "starting_structure": "a calculated one from the Alexandria database"}, "values": {"band_gap_eV": 0.0, "band_gap_with_spin_orbit_eV": null}, "ground_state": {"method": "r²SCAN", "program": "dft", "energy_above_hull_meV_per_atom": 103, "band_gap_eV": 0.0, "band_gap_with_spin_orbit_eV": 0.0, "magnetic_order": "none"}, "notes_on_the_results": {"notes": ["HSE06 with spin–orbit coupling wasn't run, since so plain a metal would have no gap with it either."]}, "run_times": {"this_property": ["HSE06 single point with band energies (10 atoms, 64 k-points, bands at 7 k-points): 62 s on 16 vCPUs (Intel Xeon)."]}}